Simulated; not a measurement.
{"formula": "Sr3Ga3TaSi2O14", "space_group": "P321", "property": "the electronic and static permittivities, Born charges and optical vibrations at Γ", "method": {"name": "the dielectric response, starting from the crystal as relaxed in HSE06+D3", "program": "our DFT code", "run_in": "HSE06+D3", "by_quantity": ["birefringence: HSE06+D3, of the electrons alone, at long wavelengths; in size", "refractive index: HSE06+D3, of the electrons alone, at long wavelengths"], "in_general": "Perturbation theory gives the electronic permittivity and, except in most magnets, the Born charges. Where it can't take the ground state's functional, another stands in. Harmonic vibrations give the ions' part. Against measurements, r²SCAN's electronic permittivity was typically 5% off (HSE06's 2%), at worst 31% high or 66% low, and the top frequency 3%. Across 120 crystals, r²SCAN's static permittivity was typically 4% off below 20, and 21% above. Our DFT code gives the electrons' response and force constants. A repeat uses VASP. Our own scripts take slopes where runs give only forces or Berry phases, impose symmetry and sum rules, find the modes, and apply Gonze and Lee's formulas.", "caveats": ["Our DFT code calculated the response to a field and the vibrations at Γ by perturbation theory in HSE06+D3, for the relaxed crystal. The force constants come from a coarser k-mesh than usual, and are corrected by the change that r²SCAN shows between the two. The field's k-mesh was a little too coarse. So the response is corrected by two thirds of the change that r²SCAN shows from that mesh to a converged one, since HSE06's electronic permittivity changed by about that share in our tests.", "Those differ slightly, which adds to the error of any difference between the runs, and can by itself fail a check."]}, "structure": {"cell": {"a": 8.235, "c": 5.047}, "sites": [["Sr", "3e", 0.4289, 0, 0], ["Ga", "3f", 0.7469, 0, 0.5], ["Ta", "1a", 0, 0, 0], ["Si", "2d", "1/3", "2/3", 0.5373], ["O", "2d", "1/3", "2/3", 0.2221], ["O", "6g", 0.0922, 0.2219, 0.232], ["O", "6g", 0.1662, 0.6925, 0.6714]], "relaxed_in": "HSE06+D3", "starting_structure": "a measured one from the Crystallography Open Database"}, "values": {"electronic_permittivity": 3.12, "static_permittivity": 13.6, "refractive_index": 1.765, "birefringence": 0.052, "lowest_optical_vibration_at_Γ_in_cm⁻¹": 65, "highest_vibration_at_Γ_without_the_longitudinal_shift_in_cm⁻¹": 1019, "highest_vibration_at_Γ_with_the_longitudinal_shift_in_cm⁻¹": 1056}, "notes_on_the_results": {"notes": ["Our DFT code calculated the response to a field and the vibrations at Γ by perturbation theory in HSE06+D3, for the relaxed crystal. The force constants come from a coarser k-mesh than usual, and are corrected by the change that r²SCAN shows between the two. The field's k-mesh was a little too coarse. So the response is corrected by two thirds of the change that r²SCAN shows from that mesh to a converged one, since HSE06's electronic permittivity changed by about that share in our tests. Uncorrected, its mean is 3.10.", "Electronic permittivity ε∞, with the ions held: 3.05 in the plane of a and b and 3.24 along c, with a mean of 3.12. Well below the gap and above the vibrations, the mean gives a refractive index of 1.765, and the birefringence is 0.052, with the higher index for a field along c.", "Born charges in e, as means over directions, with their range over an element's sites: Sr +2.53, Ga +2.97, Ta +5.89, Si +3.12, O −2.20 to −1.83.", "Static permittivity, with the ions free and the cell held: 11.2 in the plane of a and b and 18.5 along c, with a mean of 13.6. Of the 10.5 that the ions add to the mean, 2.55 comes from the vibration at 65 cm⁻¹ (kinetic energy 70% O and 21% Sr) and 1.97 from that at 188 cm⁻¹ (57% O, 23% Ga and 14% Sr). The polar vibrations' mean frequency, weighted by what each adds and taken over inverse squares, is 109 cm⁻¹.", "Optical vibrations at Γ, without the longitudinal shift, run from 65 to 1019 cm⁻¹, and number 66. The lowest one's kinetic energy is 70% O and 21% Sr, and the highest one's 57% O and 42% Si. With the field that a long polar wave brings, the highest frequency in any direction is 1056 cm⁻¹."]}, "run_times": {"this_calculation": ["Our DFT code, HSE06+D3 DFPT Γ-point phonons with their ground state (23 atoms, 16 k-points): 13 min on 16 vCPUs (AMD EPYC).", "Our DFT code, r²SCAN DFPT Γ-point phonons with their ground state, 2 runs (23 atoms): 19 s (16 k-points) and 62 s (36 k-points) on 16 vCPUs (AMD EPYC).", "Our DFT code, HSE06 single point (23 atoms, 9 k-points): 12 s on 16 vCPUs (AMD EPYC).", "Our DFT code, HSE06 DFPT permittivity and Born charges with their ground state (23 atoms, 9 k-points): 2.5 min on 16 vCPUs (AMD EPYC).", "Our DFT code, r²SCAN DFPT permittivity and Born charges with their ground state (23 atoms, 9 k-points): 52 s on 4 vCPUs (AMD EPYC).", "Our DFT code, r²SCAN DFPT permittivity and Born charges with their ground state (23 atoms, 36 k-points, 36-point k-mesh for the density and further k-points of its own for the field's response): 15 s on 16 vCPUs (AMD EPYC).", "Together these used 4.7 vCPU-hours."]}}